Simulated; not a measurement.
{"formula": "MnNiAs", "space_group": "F-43m", "property": "optical response and colour of a metal", "method": {"name": "r²SCAN", "program": "dft", "known_error": "In our tests on 21 metals, its reflectance near 633 nm missed the measured one by 4 percentage points in the median, but by 19 to 28 in copper, TiN and AuAl₂, and in an earlier test by 38 in VN."}, "notes": ["The spectrum is that of independent particles, without local fields or spin–orbit coupling. The free electrons' damping isn't calculated, but taken as 0.1 eV. The transitions between bands are smeared by 0.1 eV, and their lifetimes, which would smooth peaks and dips, are left out.", "A reflectance is a flat surface's at normal incidence, and the colour is that of its mirror reflection in daylight. They and ε are means over polarisations. The film is free-standing and has that mean ε, and the sunlight is AM1.5G. The sphere is far smaller than the wavelength, and a value for a range is a mean over photon energy.", "These are the figures of the magnetic order that is given, and can change much with that order. The plasma energy and colour can be far off if the moments are false.", "The lowest plasmon is taken as the first energy at which ε₁ rises through zero with an ε₂ under 2, or under 5 if that zero is sharp. The strongest peak of energy loss can lie far higher.", "The remaining notes are on the crystal's structure and ground state.", "r²SCAN can give a metal moments that are too large, or that the real one lacks, and can choose the wrong order.", "r²SCAN's large moments on Mn made several metals' volumes over 5% too large in our tests."], "values": {"unscreened_plasma_energy_of_free_electrons_eV": 4.95, "lowest_plasmon_eV": 1.33, "interband_onset_eV": null, "width_of_clear_window_above_plasmon_eV": 0.0, "reflectance_percent": {"450 nm": 44, "550 nm": 38, "633 nm": 38, "650 nm": 38}, "permittivity_at_633_nm": {"ε1": 7.6, "ε2": 11}, "interband_ε2": {"0.5 eV": 31, "0.75 eV": 15, "1 eV": 5.5, "1.25 eV": 3.4, "1.5 eV": 5.5, "2 eV": 11, "3 eV": 13, "5 eV": 9.0}, "colour_CIELAB": {"L*": 68, "a*": 2, "b*": -5, "C*": 6}, "sunlight_absorbed_by_an_opaque_piece_percent": 52, "daylight_through_a_10_nm_film_percent": 36, "absorption_of_a_small_sphere_in_water_um2_per_um3": {"400 to 700 nm": 12, "700 to 1350 nm": 11}, "mean_interband_ε2_from_800_to_2500_nm": 11}, "structure": {"cell": {"a": 5.607}, "sites": [["Mn", "4a", 0, 0, 0], ["Ni", "4c", 0.25, 0.25, 0.25], ["As", "4b", 0.5, 0.5, 0.5]], "relaxed_in": "r²SCAN", "starting_structure": "a calculated one from the Open Quantum Materials Database"}, "ground_state": {"method": "r²SCAN", "program": "dft", "energy_above_hull_meV_per_atom": 0, "magnetic_order": "ferromagnetic"}, "notes_on_the_results": {"notes": ["With the transitions between bands, the lowest plasmon lies at 1.33 eV, where the mean ε₁ rises through zero and ε₂, with the free electrons' part, is 4.3. With such a loss a zero counts only if its width is under a fifth of its energy, and this one's width is 0.21 eV, which depends on the assumed damping.", "Up to 8 eV, the mean ε₂ of the transitions between bands has local peaks of 33 at 0.6 eV and 16 at 3.5 eV. It is already over 1 at 0.3 eV, the lowest energy that is looked at, so no onset is given. It is over 1 at the plasmon, so no clear window, in which it would stay under 1, opens there.", "Between 0.5 and 5 eV, a small sphere of it in water absorbs with its most prominent peak at 1.25 eV, where its cross-section for each volume is 29 μm² per μm³ and ε is −3.2 + 4.6i. By 5 eV that cross-section has risen further, to 49. The sphere's plasmon needs ε₁ near −3.5 and a small ε₂."]}, "run_times": {"this_property": ["r²SCAN single point with independent-particle optics (3 atoms, 17×17×17 k-mesh, 52 bands, k·p interpolation between the k-points, spin-polarised): 85 s on 4 vCPUs (Intel Xeon)."]}}